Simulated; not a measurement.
{"formula": "Hf7ZrO16", "space_group": "I-4m2", "property": "band gap under pressure", "method": {"name": "r²SCAN, from cells of slightly less and more volume with the shape and atoms relaxed, at 0 K", "program": "dft", "known_error": "In our tests of r²SCAN on nine mostly stiff crystals without moments, the gap's dE/d ln V was on average 1.0 eV from the measured one and its dE/dP 7 meV per GPa, though a soft crystal's error per GPa can be many times that."}, "notes": ["The slopes leave out spin–orbit coupling, which can change them.", "The remaining notes are on the crystal's structure and ground state.", "The gap in r²SCAN is typically 20 to 30% too narrow, by our tests."], "caution": "Some of these results are doubtful; see the notes after them.", "structure": {"cell": {"a": 7.16, "c": 10.412}, "sites": [["Hf", "2a", 0, 0, 0], ["Hf", "4f", 0, 0.5, 0.0005], ["Hf", "8h", 0.2501, 0.7501, 0.25], ["Zr", "2b", 0, 0, 0.5], ["O", "8i", 0.2484, 0, 0.152], ["O", "8i", 0.2504, 0, 0.9021], ["O", "8i", 0.2503, 0, 0.6521], ["O", "8i", 0.2515, 0, 0.4013]], "relaxed_in": "r²SCAN", "starting_structure": "an ordered model of a disordered alloy, made by putting other elements into a structure from the Materials Project or the Crystallography Open Database and relaxing it with the learned potential PET-OMat"}, "values": {"gap_slope_with_pressure_meV_per_GPa": null, "gap_slope_with_log_volume_eV": null, "least_direct_gap_slope_with_log_volume_eV": null, "hydrostatic_bulk_modulus_GPa": 192}, "ground_state": {"method": "r²SCAN", "program": "dft", "energy_above_hull_meV_per_atom": 45, "band_gap_eV": 5.1, "band_gap_with_spin_orbit_eV": 5.1, "magnetic_order": "none"}, "notes_on_the_results": {"notes": ["With 2% less and more volume (steps of 0.02 in ln V), and the shape and atoms relaxed, the pressure changes by +4.08 and −3.61 GPa, which is a bulk modulus of 192 GPa. Each 1% of volume changes a by 0.24% and c by 0.52%.", "The r²SCAN gap changes by −21 meV when squeezed and by −8 meV when stretched. Those make no single slope. The squeezed side alone gives a dE/d ln V of 1.07 eV and the stretched side −0.42, and neither counts as a result.", "The least direct gap is given no slope, since the cell folds the bands of a smaller one."]}, "run_times": {"this_property": ["r²SCAN relaxation in a fixed cell, 5 runs (24 atoms, 144 k-points): from 12 s (1 step) to 45 s (5 steps) on 16 vCPUs (AMD EPYC), summing to 2.1 min.", "r²SCAN single point with band energies, 3 runs (24 atoms, 75 k-points, bands at 32 k-points): 11 to 12 s each on 16 vCPUs (AMD EPYC), summing to 35 s.", "Together these used 43 vCPU-minutes."]}}